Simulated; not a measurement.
{"formula": "Ti4AuZn5", "space_group": "C2/m", "property": "altermagnetism and spin splitting", "method": {"name": "r²SCAN", "program": "dft", "known_error": "Its classing of a given order agreed with a second analysis for all 137 antiferromagnets in our tests, so it is as sure as the calculated order and structure."}, "notes": ["These values belong to the calculated collinear order, which may well not be the real one, and another order would have others.", "The values leave out spin–orbit coupling.", "The remaining notes are on the crystal's structure and ground state.", "r²SCAN can give a metal moments that are too large, or that the real one lacks, and can choose the wrong order."], "caution": "The crystal's structure or ground state is in some doubt; see the notes after the results.", "structure": {"cell": {"a": 16.317, "b": 3.936, "c": 5.604, "beta": 120.75}, "sites": [["Ti", "4i", 0.2039, 0, 0.2984], ["Ti", "4i", 0.3964, 0, 0.0985], ["Au", "2a", 0, 0, 0], ["Zn", "2c", 0, 0, 0.5], ["Zn", "4i", 0.1986, 0, 0.7972], ["Zn", "4i", 0.401, 0, 0.6042]], "relaxed_in": "r²SCAN", "starting_structure": "a calculated one from the Alexandria database"}, "values": {"is_altermagnet": false, "largest_spin_moment_within_a_sphere_μB": 0.8}, "ground_state": {"method": "r²SCAN", "program": "dft", "energy_above_hull_meV_per_atom": 83, "magnetic_order": "antiferromagnetic", "kind_of_order_is_decided_in_this_method": false}, "notes_on_the_results": {"notes": ["In the calculated order, spins are parallel out to 3.95 Å, and opposed in all of the Ti2–Ti2 pairs at 4.02 Å and in all at 4.06 Å. An element's sites are numbered as they come in the structure. The real crystal's pattern can be another.", "It isn't an altermagnet, since a translation takes one spin's atoms to the other's, which makes the two spins' bands the same at every k-point. None of the orders that were searched is one.", "The remaining notes are on the crystal's structure and ground state.", "The crystal's relaxation moved far from the starting structure.", "The magnetic order is undecided, since the lowest states are too close to rank with confidence."]}}